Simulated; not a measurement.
{"material": "perovskite GdScO₃, as a (001) film at +3% biaxial strain", "wanted": "its permittivity, soft modes and gap, as a capacitor's dielectric", "series": ["perovskite AScO₃, as a (001) film at +3% biaxial strain: A changes", "perovskite GdScO₃, as a (001) film under biaxial strain: the strain changes"], "method": "Plane-wave PAW DFT in VASP 6.6.1 (a patched build, r10), at 0 K and without spin, in a neutral periodic cell, Gd₄Sc₄O₁₂. It has a cutoff of 600 eV, mostly the GW potentials, a correction for Pulay stress, and 16 k-points, moved a quarter of a step off Γ. The 4f shell of Gd is held in the core. The learned potential PET-MAD searched for distortions from 34 shaken starts, in 2 orientations, and PBEsol relaxed its lowest minimum. Each functional relaxed the atoms and the lattice itself, and went on downhill wherever a vibration at Γ was unstable, alone or with a strain, whose stiffness was taken from the learned potential. So only distortions with this cell's period were tried. The film is a bulk cell with no surfaces, which can stretch and shear out of its plane. Its strain is counted from the stress-free cell's lattice in the same functional, made cubic at its own volume, and is positive in tension. Force constants are by central differences: along all 57 directions in PBEsol, and along the soft and polar ones (7 in r²SCAN+rVV10 and 7 in the LDA) in the others, with PBEsol's between the rest. Optical permittivities and Born charges are by perturbation theory, which VASP doesn't have for meta-GGAs. So each permittivity that is labelled r²SCAN+rVV10 has that functional's structure and forces, but PBEsol's optical part and Born charges on that structure. For fields of 1 MV/cm, the atoms are relaxed at fixed strain under the field's forces on their zero-field Born charges, with the symmetry that the field leaves. Gaps are on a finer mesh through Γ. A hybrid's is for the r²SCAN+rVV10 structure, as PBEsol's gap there plus the hybrid's change from it on a coarse mesh. The dielectric-dependent hybrid is PBE0 with its share of exact exchange set to 1 over PBEsol's mean optical permittivity there.", "definitions": "Permittivities are relative and at fixed strain, for one domain with classical ions at 0 K, and have no part from moving walls, hopping defects or carriers. a, b and c are the conventional axes of the ideal perovskite structure, as this cell deforms them. Where it shears them, values along a, b and c are along the three perpendicular directions that lie nearest to them. A mean is a third of the trace. A numerical range is for every force constant being 0.1 eV/Å² stiffer or softer, and a permittivity is given as over a value where a direction that carries a dipole is too flat to resolve. The permittivity between two fields is the change in electric displacement over the change in field, each applied to the relaxed cell. An axis's soft mode is the lowest transverse vibration that gives at least a tenth of the ions' permittivity along it, or else the one that gives most. Where several give about a tenth, a slight change in the forces can change which that is. Even with no strain, a film's plane can split equal vibrations, and so their share. A negative frequency is an imaginary one. A polar distortion is one that allows a polarisation which the ions on their ideal sites wouldn't, and may be only a dopant's off-centring. Shifts are from the nearest ideal sites, less the anions' mean shift. Their polarisation has no part from the electrons, and includes that of the atoms that move around a dopant or vacancy, which isn't ferroelectricity. Space groups hold within 0.012 Å, and coordinations are Hoppe's effective ones. A cell's framework is the bonds of the cations on Sc's sites, up to 1.3 times each one's mean length. The cell counts as its phase while it keeps most of the ideal framework's bonds, gains few others, and keeps roughly its shape, so it may be tilted, distorted, or rebuilt around a dopant.", "known_errors": ["Against measurements, where the first method is judged by marks that were set beforehand. In these checks alone, a cell with any polar distortion counts as having a 1/ε of 0, since none of the measured crystals is ferroelectric.", "1/ε of zirconates, hafnates, scandates and like perovskites at room temperature, in r²SCAN+rVV10, PBEsol and the LDA: 22 values are off by a mean 10%, 13% and 11%, or with signs −2.5%, −8% and −2.3% (mark 20%). That passes.", "1/ε between undoped oxides or their axes, in r²SCAN+rVV10, PBEsol and the LDA: 20 changes are off by 23%, 24% and 26% of their mean size (mark 50%); the sign is right in 20, 20 and 20 of 20 (mark 80%). That passes. Scored again afterwards, with each polar cell's own permittivity: 20 changes are off by 24%, 26% and 26% of their mean size; the sign is right in 20, 19 and 20 of 20.", "Anatase's soft mode under strain, with no measurement on strained rutile, in r²SCAN+rVV10, PBEsol and the LDA: 3 changes are off by 113%, 121% and 62% of their mean size (mark 50%); the sign is right in 3, 3 and 3 of 3 (mark 100%). That misses.", "The permittivity in a field has no check against measurements for such oxides.", "Undoped oxides' soft modes at room temperature, in r²SCAN+rVV10, PBEsol and the LDA: 11 values are off by a mean 17%, 27% and 15%, or with signs −14%, −27% and −9% (mark 15%). That misses.", "Lattice constants from rutile to RuO₂, IrO₂ and SnO₂, in r²SCAN+rVV10, PBEsol and the LDA: 6 changes are off by 10%, 17% and 16% of their mean size (mark 20%); the sign is right in 6, 6 and 6 of 6 (mark 100%). That passes.", "Undoped oxides' lattice constants at room temperature, in r²SCAN+rVV10, PBEsol and the LDA: 12 values are off by a mean 0.2%, 0.3% and 1.2%, or with signs −0.2%, −0.3% and −1.2% (mark 0.5%). That passes.", "Undoped oxides' optical permittivity, which for the first method is PBEsol's on its structure, in r²SCAN+rVV10, PBEsol and the LDA: 7 values are off by a mean 15%, 16% and 15%, or with signs 15%, 16% and 15% (mark 10%). That misses.", "Undoped oxides' gaps, mostly optical ones, in HSE06, the dielectric-dependent hybrid, r²SCAN+rVV10, PBEsol and the LDA: 18 values are off by a mean 8%, 6%, 29%, 42% and 40%, or with signs −2.6%, 3.0%, −29%, −42% and −40% (mark 10%); 11 changes are off by 38%, 20%, 38%, 48% and 43% of their mean size (mark 50%); the sign is right in 10, 11, 10, 9 and 10 of 11 (mark 80%). That passes.", "A ferroelectric cell's permittivity is that of one frozen domain. So a dopant or strain that makes it more polar can lower it here, and yet raise it at room temperature, by bringing the Curie point nearer. No such permittivity has a check against measurements.", "A finer k-mesh moved a soft mode's force constant by up to 0.1 eV/Å² in rutile, anatase and SrTiO₃, which is about 3% of a permittivity of 100, and 30% of one of 1,000. Equivalent axes can differ by as much. Four cases were repeated whole on finer meshes, which moved their gaps by under 1%.", "In the first 63 repeats in Quantum ESPRESSO, with other potentials, PBEsol's 1/ε differed by a median 3%. Soft crystals differed more: KTaO₃'s permittivity was about 330 here and 2,500 there, and BaO's 109 and 75.", "The learned potential slightly favours polar forms. Of the first 135 cells that were searched again from another seed, two ended lower, by 1 and 4 meV per formula unit. "], "static_permittivity_normal_to_the_film": {"r²SCAN+rVV10": 18.2, "PBEsol": 18.7, "LDA": 17.8}, "static_permittivity_along_a_b_c": {"r²SCAN+rVV10": [20.5, 20.5, 18.2], "PBEsol": [21.2, 21.2, 18.7], "LDA": [20.0, 20.0, 17.8]}, "mean_static_permittivity": {"r²SCAN+rVV10": 19.7, "PBEsol": 20.4, "LDA": 19.2}, "principal_static_permittivities": {"r²SCAN+rVV10": [18.1, 19.8, 21.3], "PBEsol": [18.5, 20.3, 22.4], "LDA": [17.6, 19.2, 20.9]}, "optical_permittivity_along_a_b_c": {"PBEsol on the r²SCAN+rVV10 structure": [4.7, 4.7, 4.69], "PBEsol": [4.7, 4.7, 4.68], "LDA": [4.73, 4.73, 4.71]}, "normal to the film": {"static_permittivity's_numerical_range": {"r²SCAN+rVV10": [18.0, 18.3], "PBEsol": [18.5, 18.8], "LDA": [17.7, 17.9]}, "permittivity_between_fields_of_±1_MV_per_cm": {"r²SCAN+rVV10": 18.1, "PBEsol": 18.7, "LDA": 17.8}, "polarisation_gained_in_each_field_uC_per_cm2": {"r²SCAN+rVV10": [1.52, 1.52], "PBEsol": [1.57, 1.57], "LDA": [1.49, 1.49]}, "energy_stored_in_each_field_J_per_cm3": {"r²SCAN+rVV10": [0.73, 0.79], "PBEsol": [0.78, 0.79], "LDA": [0.74, 0.74]}}, "soft_mode_along_a_b_c_per_cm": {"r²SCAN+rVV10": [282, 282, 187], "PBEsol": [274, 274, 189], "LDA": [286, 286, 195]}, "its_share_of_the_ions'_permittivity": {"r²SCAN+rVV10": [0.24, 0.24, 0.17], "PBEsol": [0.28, 0.28, 0.16], "LDA": [0.24, 0.24, 0.17]}, "the_cell's_lowest_and_highest_optical_vibration_per_cm": {"PBEsol": [75, 635]}, "gap_eV": {"r²SCAN+rVV10": 4.82, "PBEsol": 4.28, "LDA": 4.29, "HSE06": 5.94, "dielectric-dependent hybrid": 6.33}, "dielectric-dependent_hybrid's_share_of_exact_exchange": 0.213, "space_group": {"r²SCAN+rVV10": "Cc, with a polar distortion", "PBEsol": "Cc, with a polar distortion", "LDA": "Cc, with a polar distortion"}, "a_b_c_A": {"r²SCAN+rVV10": [4.068, 4.068, 3.944], "PBEsol": [4.057, 4.057, 3.937], "LDA": [4.021, 4.021, 3.898]}, "angles_deg": {"r²SCAN+rVV10": [88.4, 88.4, 90.0], "PBEsol": [88.3, 88.3, 90.0], "LDA": [88.5, 88.5, 90.0]}, "volume_per_formula_unit_A3": {"r²SCAN+rVV10": 65.21, "PBEsol": 64.76, "LDA": 62.98}, "mean_polar_shift_of_Sc_along_a_b_c_A": {"r²SCAN+rVV10": [0.142, 0.142, 0.117], "PBEsol": [0.147, 0.147, 0.122], "LDA": [0.144, 0.144, 0.119]}, "polarisation_of_the_ions'_shifts_by_formal_charges_uC_per_cm2": {"r²SCAN+rVV10": 62.0, "PBEsol": 64.6, "LDA": 64.3}, "mean_angle_at_the_anions_that_join_octahedra_deg": {"r²SCAN+rVV10": 142.7, "PBEsol": 142.4, "LDA": 142.7}, "as_a_film": {"normal_along_a_b_c": [-0.01, -0.01, 1.0], "mean_stress_in_the_plane_GPa": {"r²SCAN+rVV10": 4.7, "PBEsol": 4.4, "LDA": 4.8}, "energy_over_the_stress-free_cell_meV_per_formula_unit": {"r²SCAN+rVV10": 233.3, "PBEsol": 190.2, "LDA": 227.8}}, "what_explains_them_in_r²SCAN+rVV10": {"by_element": {"Gd": {"mean_bond_A": 2.331, "shortest_bond_A": 2.263, "coordination": 5.8, "largest_shift_A": 0.61, "mean_PBEsol_born_charge_along_a_b_c_e": [3.91, 3.91, 3.9]}, "Sc": {"mean_bond_A": 2.116, "shortest_bond_A": 2.056, "coordination": 5.9, "largest_shift_A": 0.23, "mean_PBEsol_born_charge_along_a_b_c_e": [3.91, 3.91, 3.98]}, "O": {"largest_shift_A": 0.66, "mean_PBEsol_born_charge_along_a_b_c_e": [-2.61, -2.61, -2.63]}}, "framework's_bonds": {"ideal": 24, "lost": 0, "new": 0}, "valence_edge": {"over_the_mean_potential_at_the_oxygen_cores_eV": 121.43, "elements'_shares": {"O": 0.94}}, "conduction_edge": {"over_the_mean_potential_at_the_oxygen_cores_eV": 126.25, "elements'_shares": {"Sc": 0.45, "Gd": 0.44, "O": 0.1}}}, "changes": {"from": "perovskite GdScO₃, as a (001) film at 0% biaxial strain", "1000 over the static permittivity normal to the film": {"r²SCAN+rVV10": 12.1, "PBEsol": 12.5, "LDA": 12.9, "methods_agree_on_the_sign": "yes"}, "1000 over the mean static permittivity": {"r²SCAN+rVV10": 9.8, "PBEsol": 10.0, "LDA": 10.2, "methods_agree_on_the_sign": "yes"}, "the permittivity between fields of ±1 MV/cm normal to the film": {"r²SCAN+rVV10": -5.2, "PBEsol": -5.7, "LDA": -5.2, "methods_agree_on_the_sign": "yes"}, "the gap, in eV": {"r²SCAN+rVV10": -0.23, "PBEsol": -0.2, "LDA": -0.19, "HSE06": -0.39, "dielectric-dependent hybrid": -0.3, "methods_agree_on_the_sign": "yes"}}, "r²SCAN+rVV10_structure": {"cell_A": [[4.175, 0.107, 3.941], [-3.96, 0.107, 3.941], [0.0, -8.135, 0.0]], "fractional_positions": {"Gd": "0.0612 0.0032 0.4679; 0.0644 0.0001 0.9710; 0.5644 0.5001 0.4710; 0.5612 0.5032 0.9679", "Sc": "0.0077 0.4977 0.7444; 0.0083 0.4972 0.2450; 0.5083 0.9972 0.7450; 0.5077 0.9977 0.2444", "O": "0.9670 0.6113 0.5022; 0.9651 0.3892 0.0006; 0.1766 0.1777 0.7121; 0.4651 0.8892 0.5006; 0.2870 0.2914 0.3221; 0.4670 0.1113 0.0022; 0.2884 0.7090 0.8244; 0.1743 0.8231 0.2104; 0.6743 0.3231 0.7104; 0.7870 0.7914 0.8221; 0.7884 0.2090 0.3244; 0.6766 0.6777 0.2121"}}, "run_times": ["a search with the learned potential PET-MAD, 2 runs (20 atoms): 101 to 163 s each on 16 vCPUs (AMD EPYC).", "PBEsol relaxation in VASP, 4 runs (20 atoms): 90 to 220 s each on 16 vCPUs (AMD EPYC, Intel Xeon).", "PBEsol forces on displaced atoms in VASP, 6 runs (20 atoms): 618 to 1,364 s each on 16 vCPUs (AMD EPYC).", "r²SCAN+rVV10 relaxation in VASP, 2 runs (20 atoms): 584 to 675 s each on 16 vCPUs (AMD EPYC).", "PBEsol permittivity and Born charges by perturbation theory in VASP, 3 runs (20 atoms): 600 to 1,264 s each on 16 vCPUs (AMD EPYC).", "r²SCAN+rVV10 forces on displaced atoms in VASP, 4 runs (20 atoms): 644 to 1,031 s each on 16 vCPUs (AMD EPYC, Intel Xeon).", "r²SCAN+rVV10 relaxation under constant forces in VASP, 2 runs (20 atoms): 392 to 670 s each on 16 vCPUs (AMD EPYC).", "r²SCAN+rVV10 levels on a fine mesh in VASP (20 atoms): 330 s on 16 vCPUs (AMD EPYC).", "PBEsol relaxation under constant forces in VASP, 2 runs (20 atoms): 110 to 133 s each on 16 vCPUs (AMD EPYC).", "PBEsol levels on a fine mesh in VASP, 3 runs (20 atoms): 118 to 189 s each on 16 vCPUs (AMD EPYC, Intel Xeon).", "LDA relaxation in VASP, 2 runs (20 atoms): 114 to 166 s each on 16 vCPUs (AMD EPYC, Intel Xeon).", "LDA forces on displaced atoms in VASP, 2 runs (20 atoms): 443 to 457 s each on 16 vCPUs (AMD EPYC).", "LDA permittivity and Born charges by perturbation theory in VASP (20 atoms): 631 s on 16 vCPUs (AMD EPYC).", "LDA relaxation under constant forces in VASP, 2 runs (20 atoms): 115 to 221 s each on 16 vCPUs (AMD EPYC).", "LDA levels on a fine mesh in VASP (20 atoms): 127 s on 16 vCPUs (AMD EPYC).", "HSE06 single point in VASP, 2 runs (20 atoms): 483 to 501 s each on 32 vCPUs (AMD EPYC, Intel Xeon).", "dielectric-dependent hybrid single point in VASP (20 atoms): 304 s on 32 vCPUs (AMD EPYC)."]}